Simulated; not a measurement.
{"formula": "Ba3Pt4Sb4", "space_group": "Immm", "property": "Bader charges", "method": {"name": "r²SCAN+rVV10, with Bader's analysis of the density", "program": "our DFT code", "known_error": "In our tests on over 100 crystals, our DFT code's and VASP's mean charges of an element differed by 0.01 e in the median, and by about 0.3 e at most, in perchlorates, where our DFT code's match a calculation with all the electrons."}, "notes": ["Sites are numbered by element in the order of the structure's list, and are given only where an element's atoms differ by 0.05 e or more.", "A Bader charge is not an oxidation state: in a salt it's usually smaller, and in an alloy it also counts how the atoms share the space.", "Our own script averages the atoms' charges, and gives any maximum of the density on a bond between two like atoms of a non-metal or metalloid to those atoms.", "Electrons between the atoms, as in an electride, count as an atom's unless the density has a maximum there.", "The values leave out spin–orbit coupling."], "values": {"mean_charges_e": {"Ba": 1.33, "Pt": -1.04, "Sb": 0.05}, "charges_of_unlike_sites_e": {"Pt1": -1.0, "Pt2": -1.08, "Sb1": 0.36, "Sb2": -0.26}, "mean_basin_volumes_Å3": {"Ba": 26.5, "Pt": 27.9, "Sb": 26.4}}, "structure": {"cell": {"a": 4.717, "b": 4.85, "c": 25.926}, "sites": [["Ba", "2a", 0, 0, 0], ["Ba", "4j", 0.5, 0, 0.145], ["Pt", "4i", 0, 0, 0.4474], ["Pt", "4j", 0.5, 0, 0.298], ["Sb", "4i", 0, 0, 0.2491], ["Sb", "4j", 0.5, 0, 0.4023]], "relaxed_in": "r²SCAN+rVV10", "starting_structure": "a calculated one from the Alexandria database"}, "ground_state": {"method": "r²SCAN+rVV10", "program": "our DFT code", "energy_above_hull_meV_per_atom": 39, "magnetic_order": "none"}, "run_times": {"this_property": ["Our DFT code, r²SCAN+rVV10 single point with Bader charges (11 atoms, 288 k-points): 16 s on 16 vCPUs (AMD EPYC)."]}}